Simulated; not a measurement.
{"formula": "Ca5LaPd6", "space_group": "Cmmm", "property": "orbital make-up of the electronic states", "method": {"name": "r²SCAN, with Löwdin's projections of the states", "program": "our DFT code", "known_error": "In our tests on 61 crystals, our DFT code and VASP agreed within 0.05 eV on a centre and 1 point on a share nine times in ten, but another choice of orbitals often changes a share by 10 to 60% of itself, and typically moves a centre by 0.1 eV, or by 0.3 for an early metal's d and 0.7 for a metal's p."}, "notes": ["Our DFT code projects the states on free atoms' orbitals, made orthogonal by Löwdin's method, and our own script averages over energy, so counts and shares are approximate.", "A shell's centre is the mean energy of the middle 80% of its filled states, over all its element's atoms, and its marks are the means around their 10% and 90% points. Its count includes its share of the bonds, so a formally empty shell has one too.", "Energies are from the Fermi level, and states are counted down to −12 eV, or −17 for La 5d. A shell may have gaps between its marks, so its centre is a mean and needn't be a level. Weight in a distant band can pull a mark far out, and the centre too.", "Densities of states are of both spins, and are converged to about 5%, except beside narrow peaks and in dips. Those at the Fermi level are averaged over about 0.1 eV, so beside a steep edge they take in its tail.", "The empty d shell of Ca is projected on for the shares, and not for the counts.", "The d shells of Ca and La are wide enough to take in part of the neighbours' states, so their weight in the filled states and at the Fermi level can be too high.", "The f shell of La is empty in the free atom, so its count is mixed in from other states, and its weight in the filled states and at the Fermi level depends much on the projection."], "caution": "Some of these results are doubtful; see the notes after them.", "values": {"filled_shells": {"La 5d": {"electrons_per_atom": 2.3, "centre_eV": -2.49, "lower_mark_eV": -3.7, "upper_mark_eV": -0.5}, "La 4f": {"electrons_per_atom": 0.2, "centre_eV": -2.44, "lower_mark_eV": -3.4, "upper_mark_eV": -0.6}, "Pd 4d": {"electrons_per_atom": 9.6, "centre_eV": -2.84, "lower_mark_eV": -3.5, "upper_mark_eV": -2.1}}, "states_at_the_fermi_level_per_eV_per_atom": 0.27, "mean_states_per_eV_per_atom_in_ranges_from_the_fermi_level": {"−1.5 to 0 eV": 0.38, "−0.3 to 0 eV": 0.26, "0 to 0.3 eV": 0.36, "0 to 1.5 eV": 0.52}, "shares_at_the_fermi_level_percent": {"Ca 3d": 30, "Pd 4d": 15, "La 5d": 14, "La 4f": 1, "the rest": 40}, "states_at_the_fermi_level_per_eV_per_atom_of_its_element": {"Ca 3d": 0.19, "La 5d": 0.45, "La 4f": 0.034, "Pd 4d": 0.078}}, "structure": {"cell": {"a": 5.005, "b": 14.957, "c": 7.103}, "sites": [["Ca", "2a", 0, 0, 0], ["Ca", "4i", 0, 0.3331, 0], ["Ca", "4j", 0, 0.3285, 0.5], ["La", "2d", 0, 0, 0.5], ["Pd", "4l", 0, 0.5, 0.2559], ["Pd", "8n", 0, 0.1636, 0.2486]], "relaxed_in": "r²SCAN", "starting_structure": "a calculated one from the Alexandria database"}, "ground_state": {"method": "r²SCAN", "program": "our DFT code", "energy_above_hull_meV_per_atom": 12, "magnetic_order": "none"}, "notes_on_the_results": {"notes": ["Within 1.5 eV of the Fermi level the density of states, per eV and atom and averaged over about 0.1 eV, is highest (0.63) at +1.25 eV. Within 1.5 eV of the Fermi level it is lowest (0.25) at −0.10 eV.", "The rest of the states lies in shells that aren't named, such as most elements' outer s, or in no orbital, as between the atoms. At the Fermi level it is so large that the named shells are a poor description. Most metals' empty p shells aren't projected on, so their neighbours' counts and shares take in part of that weight."]}, "run_times": {"this_property": ["Our DFT code, r²SCAN single point with density of states, 2 runs (12 atoms, 320 k-points, 1,960-point k-mesh for the density of states): 46 to 53 s each on 16 vCPUs (AMD EPYC).", "Of these, the runs added for the analysis of the shells (methods run: r²SCAN) used 14 vCPU-minutes.", "Of these, the runs added for the analysis of the Fermi level (methods run: r²SCAN) used 12 vCPU-minutes.", "A calculation may also rest on runs that weren't added for it."]}}